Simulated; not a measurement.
{"formula": "Ba3Pt2Ga2", "space_group": "Immm", "property": "Bader charges", "method": {"name": "r²SCAN, with Bader's analysis of the density", "program": "our DFT code", "known_error": "In our tests on over 100 crystals, our DFT code's and VASP's mean charges of an element differed by 0.01 e in the median, and by about 0.3 e at most, in perchlorates, where our DFT code's match a calculation with all the electrons."}, "notes": ["Sites are numbered by element in the order of the structure's list, and are given only where an element's atoms differ by 0.05 e or more.", "A Bader charge is not an oxidation state: in a salt it's usually smaller, and in an alloy it also counts how the atoms share the space.", "Our own script averages the atoms' charges, and gives any maximum of the density on a bond between two like atoms of a non-metal or metalloid to those atoms.", "Electrons between the atoms, as in an electride, count as an atom's unless the density has a maximum there.", "The values leave out spin–orbit coupling."], "structure": {"cell": {"a": 4.524, "b": 4.982, "c": 18.273}, "sites": [["Ba", "2a", 0, 0, 0], ["Ba", "4j", 0.5, 0, 0.1902], ["Pt", "4j", 0.5, 0, 0.367], ["Ga", "4i", 0, 0, 0.4301]], "relaxed_in": "r²SCAN", "starting_structure": "a calculated one from the Alexandria database"}, "values": {"mean_charges_e": {"Ba": 1.19, "Pt": -1.55, "Ga": -0.23}, "charges_of_unlike_sites_e": {"Ba1": 1.26, "Ba2": 1.15}, "mean_basin_volumes_Å3": {"Ba": 29.2, "Pt": 35.9, "Ga": 23.3}}, "ground_state": {"method": "r²SCAN", "program": "our DFT code", "energy_above_hull_meV_per_atom": 70, "magnetic_order": "none"}, "run_times": {"this_property": ["Our DFT code, r²SCAN single point with Bader charges (7 atoms, 480 k-points): 18 s on 4 vCPUs (AMD EPYC)."]}}